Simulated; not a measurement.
{"formula": "GeV4Se8", "space_group": "I-4m2", "property": "vacancy", "of": {"defect": "Se vacancy", "site": ["Se", "8i", 0.2742, 0, 0.1343], "charge": 0}, "method": {"name": "r²SCAN supercell, relaxed in a fixed cell", "program": "dft", "known_error": "In 25 pure metals the vacancy's energy was 0.3 eV from the measured one on average and up to 1.1 eV off; no alloy or metallic compound was checked, and of magnetic compounds only two oxides, whose O vacancies were 0.3 and 0.9 eV too high."}, "notes": ["It is in a ferromagnetic supercell of 52 atoms that repeats every 10.5 Å.", "In the compound the chemical potential of Se is at most its element's, and wherever it is lower, the vacancy costs less by as much.", "An element's sites are numbered in the order in which the structure lists them.", "The remaining notes are on the crystal's structure and ground state.", "Without a U, r²SCAN can turn an insulating sulfide or selenide with moments into a metal, as r²SCAN did GaV₄S₈ in our tests, though most such metals had no gap in HSE06 either.", "r²SCAN can give a metal moments that are too large, or that the real one lacks, and can choose the wrong order."], "values": {"formation_energy_with_its_atom_put_in_its_element_eV": 1.83, "the_same_with_no_atom_moved_eV": 2.54, "element_as": "trigonal Se (space group P3_121)", "change_of_net_moment_muB": -0.3}, "structure": {"cell": {"a": 7.421, "c": 10.172}, "sites": [["Ge", "2a", 0, 0, 0], ["V", "8i", 0.2261, 0, 0.3982], ["Se", "8i", 0.244, 0, 0.6343], ["Se", "8i", 0.2742, 0, 0.1343]], "relaxed_in": "r²SCAN", "starting_structure": "a calculated one from the Materials Project"}, "ground_state": {"method": "r²SCAN", "program": "dft", "energy_above_hull_meV_per_atom": 0, "magnetic_order": "ferromagnetic"}, "notes_on_the_results": {"notes": ["Of the sites that DFT relaxed, the cheapest is Se2.", "Relaxing moves the nearest atoms: 1 Ge by 0.37 Å inwards; 3 V by 0.20 Å outwards on average.", "A learned potential (PET-OMat) gave DFT its first guess, and found no other low minimum by pushing the atoms around this vacancy. Also relaxed: Se2 from the undistorted crystal, 0.03 eV higher (its largest move is Ge's 0.36 Å). A further site was relaxed only with that potential, which puts Se1 higher, though it can misrank them.", "The remaining notes are on the crystal's structure and ground state.", "The crystal's relaxation began in space group F-43m with 13 atoms in the primitive cell, and didn't keep that symmetry."]}, "run_times": {"this_property": ["The learned potential PET-OMat, relaxations of a supercell with a vacancy (51 atoms, 2 defect positions): 43 s on 16 vCPUs (AMD EPYC).", "r²SCAN relaxation in a fixed cell, 3 runs (16 k-points, spin-polarised): from 1.9 min (52 atoms, 5 steps) to 2.0 min (51 atoms, 7 steps) on 16 vCPUs (AMD EPYC), summing to 5.8 min.", "r²SCAN single point, 5 runs (spin-polarised): from 26 s (13 atoms, 588 k-points) to 5.8 min (51 atoms, 147 k-points) on 16 vCPUs (AMD EPYC), summing to 16 min.", "r²SCAN single point (13 atoms, 4×4×4 k-mesh, spin-polarised): 28 s on 4 vCPUs (AMD EPYC).", "Together these used 6.2 vCPU-hours.", "Its runs, timed or not, include those on the perfect crystal, but not any shared ones behind its element's energy."]}}